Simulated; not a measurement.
{"formula": "LaYIr2P2O2", "space_group": "P4mm", "property": "orbital make-up of the electronic states", "method": {"name": "r²SCAN, with Löwdin's projections of the states", "program": "our DFT code", "known_error": "In our tests on 61 crystals, our DFT code and VASP agreed within 0.05 eV on a centre and 1 point on a share nine times in ten, but another choice of orbitals often changes a share by 10 to 60% of itself, and typically moves a centre by 0.1 eV, or by 0.3 for an early metal's d and 0.7 for a metal's p."}, "notes": ["Our DFT code projects the states on free atoms' orbitals, made orthogonal by Löwdin's method, and our own script averages over energy, so counts and shares are approximate.", "A shell's centre is the mean energy of the middle 80% of its filled states, over all its element's atoms, and its marks are the means around their 10% and 90% points. Its count includes its share of the bonds, so a formally empty shell has one too.", "What a shell has below the lowest energy that is counted, as in the 2s bands of N, O and F, is left out, so its count can be short.", "Energies are from the Fermi level, and states are counted down to −12 eV. A shell may have gaps between its marks, so its centre is a mean and needn't be a level. Weight in a distant band can pull a mark far out, and the centre too.", "Densities of states are of both spins, and are converged to about 5%, except beside narrow peaks and in dips. Those at the Fermi level are averaged over about 0.1 eV, so beside a steep edge they take in its tail.", "The rest of the states lies in shells that aren't named, such as most elements' outer s, or in no orbital, as between the atoms. Most metals' empty p shells aren't projected on, so their neighbours' counts and shares take in part of that weight.", "The d shells of La and Y are wide enough to take in part of the neighbours' states, so their weight in the filled states and at the Fermi level can be too high.", "The f shell of La is empty in the free atom, so its count is mixed in from other states, and its weight in the filled states and at the Fermi level depends much on the projection.", "These states are calculated without spin–orbit coupling, which would split Ir 5d."], "values": {"filled_shells": {"La 5d": {"electrons_per_atom": 1.4, "centre_eV": -4.75, "lower_mark_eV": -6.3, "upper_mark_eV": -1.7}, "La 4f": {"electrons_per_atom": 0.3, "centre_eV": -3.71, "lower_mark_eV": -5.4, "upper_mark_eV": -0.7}, "Y 4d": {"electrons_per_atom": 1.4, "centre_eV": -4.82, "lower_mark_eV": -6.3, "upper_mark_eV": -2.1}, "Ir 5d": {"electrons_per_atom": 7.8, "centre_eV": -4.42, "lower_mark_eV": -7.1, "upper_mark_eV": -2.1}, "P 3p": {"electrons_per_atom": 3.5, "centre_eV": -5.4, "lower_mark_eV": -7.7, "upper_mark_eV": -1.7}, "O 2p": {"electrons_per_atom": 4.8, "centre_eV": -4.6, "lower_mark_eV": -5.7, "upper_mark_eV": -3.5}}, "states_at_the_fermi_level_per_eV_per_atom": 0.24, "mean_states_per_eV_per_atom_in_ranges_from_the_fermi_level": {"−1.5 to 0 eV": 0.15, "−0.3 to 0 eV": 0.21, "0 to 0.3 eV": 0.33, "0 to 1.5 eV": 0.46}, "shares_at_the_fermi_level_percent": {"P 3p": 31, "Ir 5d": 30, "La 5d": 8, "Y 4d": 6, "La 4f": 4, "O 2p": 3, "the rest": 17}, "states_at_the_fermi_level_per_eV_per_atom_of_its_element": {"La 5d": 0.16, "La 4f": 0.068, "Y 4d": 0.12, "Ir 5d": 0.29, "P 3p": 0.3, "O 2p": 0.032}}, "structure": {"cell": {"a": 3.967, "c": 8.372}, "sites": [["La", "1a", 0, 0, 0], ["Y", "1b", 0.5, 0.5, 0.2793], ["Ir", "2c", 0.5, 0, 0.6326], ["P", "1a", 0, 0, 0.4801], ["P", "1b", 0.5, 0.5, 0.7868], ["O", "2c", 0.5, 0, 0.1528]], "relaxed_in": "r²SCAN", "starting_structure": "a calculated one from the Open Quantum Materials Database"}, "ground_state": {"method": "r²SCAN", "program": "our DFT code", "energy_above_hull_meV_per_atom": 30, "magnetic_order": "none"}, "notes_on_the_results": {"notes": ["Within 1.5 eV of the Fermi level the density of states, per eV and atom and averaged over about 0.1 eV, is highest (0.73) at +0.60 eV. It stays above half of that from +0.18 to +1.18 eV. Within 1.5 eV of the Fermi level it is lowest (0.10) at −1.15 eV."]}, "run_times": {"this_property": ["Our DFT code, r²SCAN single point with density of states (8 atoms, 405 k-points, 2,312-point k-mesh for the density of states): 19 s on 16 vCPUs (AMD EPYC)."]}}